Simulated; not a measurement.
{"formula": "BaFe2Se3", "space_group": "Pmc2_1", "property": "relaxed structure and ground state", "method": {"name": "r²SCAN", "program": "dft", "in_general": "The crystal is relaxed with density functional theory in a plane-wave PAW code, using r²SCAN, a meta-GGA functional, with spin. DFT starts from a learned potential's guess (PET-MAD or PET-OMat) where that lies near the starting structure, and from the starting structure too where the guess goes far. A few collinear magnetic orders are tried wherever a moment survives, and the relaxation keeps the starting symmetry unless such an order lowers it. All this is at 0 K, for perfectly ordered crystals, without zero-point energy, spin–orbit coupling, a Hubbard U or long-range dispersion forces."}, "values": {"volume_Å3_per_atom": 25.43, "density_g_per_cm3": 5.29, "formation_energy_eV_per_atom": -1.097, "cohesive_energy_eV_per_atom": 4.26, "band_gap_eV": 1.08, "least_direct_gap_eV": 1.09, "magnetic_order": "antiferromagnetic", "net_spin_moment_μB_per_formula_unit": 0.0, "largest_atomic_spin_moment_μB": 3.2}, "structure": {"cell": {"a": 5.391, "b": 9.223, "c": 12.273}, "sites": [["Ba", "2a", 0, 0.2227, 0], ["Ba", "2b", 0.5, 0.2695, 0.3661], ["Fe", "4c", 0.2643, 0.1134, 0.6789], ["Fe", "4c", 0.2652, 0.3981, 0.6985], ["Se", "2a", 0, 0.0598, 0.2734], ["Se", "2a", 0, 0.2718, 0.5691], ["Se", "2a", 0, 0.4857, 0.3317], ["Se", "2b", 0.5, 0.007, 0.0401], ["Se", "2b", 0.5, 0.2379, 0.8258], ["Se", "2b", 0.5, 0.4221, 0.0995]], "relaxed_in": "r²SCAN", "starting_structure": "a measured one from the Crystallography Open Database", "before_relaxation": {"space_group": "Pnma", "cell": {"a": 12, "b": 5.471, "c": 9.216}, "sites": [["Ba", "4c", 0.1841, 0.25, 0.0106], ["Fe", "8d", 0.0053, 0.0007, 0.3546], ["Se", "4c", 0.1273, 0.25, 0.5071], ["Se", "4c", 0.3569, 0.25, 0.7305], ["Se", "4c", 0.3981, 0.25, 0.3174]]}}, "measured": ["Measured at 300 K, in space group Pnma: a = 12.000 Å, b = 5.471 Å and c = 9.216 Å (Caron et al., Physical Review B, 2011; COD 1504313). The relaxed volume is 0.9% larger. The relaxed crystal is less symmetric than the measured one: its cell's shape differs by strains of up to 2.0%, and its atoms are displaced by up to 0.21 Å."], "notes_on_the_results": {"notes": ["Relaxed BaFe₂Se₃: space group Pmc2_1, 24 atoms in the primitive cell, 25.43 Å³ per atom, 5.29 g/cm³", "The crystal began in space group Pnma with 24 atoms in the primitive cell, and lost some of that symmetry.", "Neighbours: Ba1 has 9 Se at 3.39 to 3.81 Å. Ba2 has 9 Se at 3.33 to 4.04 Å and 2 Fe at 3.90 Å [3 more Se at 4.57 to 4.71 Å]. Fe1 and Fe2 have 4 Se at 2.40 to 2.49 Å and 3 Fe at 2.53 to 2.86 Å [FeSe₄ tetrahedron, angles 98 to 117°]. Se1 has 2 Fe at 2.43 Å (72° apart) and 4 Ba (2 at 3.51, 1 at 3.68 and 1 at 3.81 Å). Se2 has 4 Fe (2 at 2.43 and 2 at 2.45 Å) and 2 Ba at 3.67 Å. Se3 and Se4 have 2 Fe at 2.40 to 2.42 Å (64 to 72° apart) and 3 Ba at 3.33 to 3.39 Å. Se5 has 4 Fe at 2.49 Å and 2 Ba at 3.44 Å. Se6 has 2 Fe at 2.41 Å (63° apart) and 4 Ba (2 at 3.48, 1 at 3.56 and 1 at 4.04 Å).", "Formation energy: −1.097 eV per atom, from bcc Ba (space group Im-3m), ferromagnetic bcc Fe (space group Im-3m) and trigonal Se (space group P3_121).", "Magnetism: antiferromagnetic, with no net moment. Spins are parallel out to 2.64 Å, and opposed in all of the Fe1–Fe1 pairs at 2.85 Å and in all of the Fe2–Fe2 pairs at 2.86 Å. The moments within atomic spheres, whose radii are about 0.4 of each atom's shortest bond and so grow with it, are Fe2 ±3.19, Fe1 ±3.20, Se5 ±0.15, Se4 ±0.13, Se6 ±0.13 μB.", "This is the lowest state found from 38 collinear starts. On the structure to which parallel spins first relaxed, rougher runs with fewer k-points give the states these energies in meV per Fe, by the share of Fe–Fe pairs that are opposed: this order (none at 2.50 Å, half at 2.67 Å, all at 5.39 Å and half at 6.44 Å), −124; none at 2.50 Å, half at 2.67 Å, all at 5.39 Å and all at 6.44 Å, −122; none at 2.50 Å, half at 2.67 Å, none at 5.39 Å and half at 6.44 Å, −26; half at 2.50 Å, none at 2.67 Å, all at 5.39 Å and none at 6.44 Å, −26; all at 2.50 Å, none at 2.67 Å, none at 5.39 Å and all at 6.44 Å, −1.8; parallel, 0. With each relaxed and with the full k-points, this state lies 174 meV per Fe below parallel spins. The list leaves out further states, from −9.8 up. In the list, the state at 0 is a metal.", "Parallel spins gain 10.8 meV per Fe by a distortion that changes the crystal's symmetry, to which an opposed order led, and the comparison allows for that.", "Band gap (r²SCAN): 1.08 eV, indirect. The least direct gap is 1.09 eV. That is in the zone of the magnetic cell, which is twice as large as the crystal's primitive cell and folds its bands."]}, "run_times": {"this_calculation": ["r²SCAN single point, 35 runs: from 35 s (24 atoms, 60 k-points, light settings) to 10 min (24 atoms, 60 k-points, spin-polarised, light settings) on 4 vCPUs, summing to 2.0 h.", "r²SCAN single point, 10 runs (spin-polarised, light settings): from 24 s (24 atoms, 60 k-points) to 1.8 min (48 atoms, 36 k-points) on 16 vCPUs, summing to 11 min.", "r²SCAN single point, 5 runs (spin-polarised): from 4 s (24 atoms, 144 k-points) to 7 s (24 atoms, 60 k-points, light settings) on one H100 GPU, summing to 27 s.", "r²SCAN relaxation, 8 runs (spin-polarised): from 62 s (48 atoms, 16 k-points, 7 steps) to 3.3 min (48 atoms, 36 k-points, 6 steps) on 16 vCPUs, summing to 16 min.", "r²SCAN relaxation (48 atoms, 36 k-points, spin-polarised, 5 steps): 11 s on one H100 GPU.", "r²SCAN single point (24 atoms, 60 k-points, spin-polarised, light settings): 7.1 min on 16 vCPUs (AMD EPYC).", "r²SCAN single point with band energies, 2 runs (48 atoms, 36 k-points, spin-polarised): 2.5 min (bands at 28 k-points) and 5.3 min (bands at 33 k-points) on 16 vCPUs.", "Together these used 19 vCPU-hours and 37 s of an H100."]}}